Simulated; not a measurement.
{"material": "amorphous SiO₂/largely crystalline HfO₂ with an oxide layer of Th", "family": "dipole layers between amorphous silica and largely crystalline hafnia", "design": {"dopant": "Th", "codopant": null, "share": 50}, "added_cations_1e14_per_cm2": {"Th": 7.26}, "method": "Learned potentials made this structure. NEP89 quenched the two films, and PET-MAD relaxed them, and then, with every mass set to 25 u, melted the middle of the stack at 5000 K, held it at 3200 K for 4.5 ps, cooled it to 1400 K in 9 ps and then to 100 K, and relaxed it. r²SCAN at 500 eV (PAW, Γ point, dipole correction) then relaxed it for up to 12 steps, towards 0.12 eV/Å. Atoms tagged 0 stayed where the potentials put them, and those tagged 2 moved as one body. The undoped stacks' and crystalline oxides' values were calculated beforehand in the DFT code, with the same PAW files. A threshold shift is the vacuum step of a blank, which is the same stack with a layer of HfO₂, less this stack's.", "check_against_measurements": "This method missed its check: for six elements, differences between mean shifts were 0.32 V off, where 0.25 was allowed and predicting no change gives 0.44. That supports a large change's direction, and not its size. The other quantities are unchecked. No measured shift was compared for Th.", "limits": "There is no silicon channel, gate metal or fixed charge, and the layer was put at the interface by hand. The potentials have no explicit long-range electrostatics. PET-MAD's energies favour large dipoles more than r²SCAN's do, so it probably exaggerates differences between layers. The slab's free faces can set its gap. The melt's height is fixed by an assumed volume for each oxide, which the added thickness mostly repeats.", "note": "This is one small glass. Its step scatters from glass to glass by 0.6 to 1.2 V, depending on the layer, so only the mean of many is a prediction. A state's shares are as the DFT code divides it among the atoms, and another division would give other shares.", "zero_of_the_shifts": "The blank only adds HfO₂ to HfO₂, which should shift nothing, yet its vacuum step lies 0.26 ± 0.05 V from that of the stack with no layer, for an unknown cause. So the zero of these shifts is unsure by about that much, and those from the blank were mostly more negative than the measured ones.", "threshold_shift_of_all_cells_V": {"mean": -0.469, "standard_error": 0.066, "cells": 127, "mean_from_the_stack_with_no_layer": -0.197}, "r2SCAN": {"vacuum_step_hafnia_less_silica_eV": -0.87, "slab_gap_eV": 4.109, "highest_filled_state_shares": {"O": 0.95, "Si": 0.0, "Hf": 0.03, "Th": 0.01}, "lowest_empty_state_shares": {"O": 0.39, "Si": 0.01, "Hf": 0.18, "Th": 0.42}, "threshold_shift_V": -0.396, "largest_force_left_eV_per_angstrom": 0.701, "dopants": {"Th": {"effective_coordination_number": 5.4, "oxygen_bond_angstrom": 2.328, "share_of_its_oxygens_on_Si": 0.49, "share_of_its_oxygens_on_Hf": 0.59}}, "Si_O_Si_bridges": 40, "oxygens_on_one_Si": 16, "O_O_bonds": 0}, "structure_from_the_learned_potentials": {"cell_angstrom": [10.5, 10.5, 30.0], "elements": "O O Si O O O O O O Si Si O Si Si Si O O O Si O O O Si O O O Si Si O O Si O O O Si O Si O O Si O O O O O Si O Si O Si Si O O Si Si Si O O O O O Si O O O O Si Si O O O O Hf O O Hf Hf O O Hf O O O Hf O O O O O O O O O Hf O O O Hf Hf O O Hf O Hf O O Hf O Hf O Hf O O O Hf O Hf Hf O O O O O Hf Hf O Hf Hf Hf Hf O O O O O O Hf O O O O Hf O O Th Th O Th O O O O O O O O Th Th O O Th Th O Th O O O O", "tags": "011110111000001011111011111000010110111000100010011000110110111011010101211221211111222112112222112221111222212121111222221121121111112211222222111111111111111111111111", "positions_angstrom": [[4.499, 5.243, 8.225], [10.009, 3.129, 9.834], [6.818, 0.922, 11.427], [5.383, 1.793, 19.884], [2.399, 7.713, 14.179], [5.368, 9.921, 8.055], [8.285, 7.785, 12.958], [10.13, 9.241, 12.22], [0.362, 7.155, 8.935], [0.792, 3.009, 8.876], [7.914, 2.068, 6.601], [8.447, 5.785, 8.734], [2.76, 0.124, 5.861], [0.438, 2.083, 6.091], [9.438, 6.688, 9.625], [2.792, 8.955, 5.447], [3.227, 5.704, 16.208], [8.65, 7.89, 10.342], [3.278, 4.101, 16.101], [9.002, 5.36, 13.663], [10.326, 5.894, 10.84], [0.823, 3.657, 5.706], [3.451, 8.36, 10.886], [5.939, 0.9, 10.063], [7.757, 10.068, 11.364], [1.429, 0.548, 11.531], [5.33, 5.161, 12.344], [3.788, 9.513, 8.248], [1.086, 4.467, 8.157], [6.609, 2.054, 5.596], [2.963, 7.455, 6.278], [4.392, 7.216, 10.18], [4.731, 3.863, 5.971], [7.525, 2.378, 11.331], [4.078, 5.679, 9.729], [4.02, 1.155, 5.442], [1.266, 6.532, 10.186], [9.644, 1.363, 12.533], [3.981, 8.747, 12.352], [8.201, 5.135, 7.277], [9.337, 1.757, 5.848], [6.716, 5.608, 6.708], [0.316, 3.089, 14.533], [8.079, 3.522, 7.305], [2.84, 0.066, 7.48], [6.01, 0.874, 8.47], [4.8, 4.777, 10.854], [5.057, 2.26, 6.128], [9.622, 5.495, 6.507], [2.238, 1.967, 11.362], [1.493, 3.862, 13.66], [3.342, 8.028, 7.755], [1.396, 0.926, 5.4], [5.08, 5.308, 6.696], [0.274, 0.237, 12.626], [7.685, 6.311, 13.409], [7.493, 1.018, 7.792], [3.599, 1.917, 12.17], [6.061, 0.779, 12.82], [1.676, 6.366, 6.295], [2.466, 5.515, 9.916], [3.939, 7.754, 13.677], [5.478, 3.882, 13.265], [4.261, 6.503, 5.898], [3.438, 9.583, 9.841], [4.45, 6.313, 13.083], [0.707, 5.04, 6.644], [8.637, 8.798, 11.691], [0.707, 1.94, 7.673], [1.92, 7.729, 11.069], [5.08, 1.998, 7.741], [7.645, 0.272, 18.464], [9.033, 4.743, 23.06], [5.65, 10.065, 20.977], [4.826, 3.673, 16.144], [3.781, 2.156, 24.166], [7.281, 2.157, 24.168], [3.97, 4.15, 19.231], [5.53, 6.106, 24.541], [1.524, 6.626, 17.049], [3.089, 0.65, 15.807], [5.508, 5.058, 21.016], [4.871, 7.319, 19.626], [5.874, 3.66, 19.531], [0.277, 8.88, 22.784], [9.034, 3.301, 24.59], [3.781, 8.879, 22.782], [0.442, 5.587, 15.678], [9.106, 0.041, 20.874], [3.785, 6.157, 22.582], [7.858, 2.922, 15.073], [1.263, 5.357, 13.198], [7.276, 8.878, 22.783], [9.026, 9.992, 23.068], [7.279, 6.159, 22.582], [9.027, 0.857, 24.54], [1.836, 4.834, 20.935], [0.188, 6.392, 20.322], [5.529, 9.996, 23.071], [7.286, 3.629, 22.774], [2.03, 3.299, 24.584], [0.409, 0.979, 20.404], [6.027, 0.749, 15.973], [7.7, 1.635, 16.65], [9.133, 5.081, 20.804], [0.282, 6.16, 22.581], [5.534, 4.745, 23.059], [5.53, 0.86, 24.547], [0.278, 7.402, 24.171], [2.661, 8.334, 17.272], [3.78, 7.403, 24.17], [2.009, 10.157, 20.934], [9.025, 8.547, 24.595], [2.349, 2.029, 20.059], [8.882, 3.984, 18.889], [2.055, 7.487, 20.626], [3.603, 6.01, 20.357], [0.28, 2.156, 24.164], [2.029, 6.104, 24.537], [3.784, 3.628, 22.772], [2.03, 0.857, 24.538], [0.277, 0.908, 22.581], [7.746, 2.765, 20.204], [7.261, 0.822, 20.363], [7.276, 7.403, 24.172], [9.039, 7.714, 20.058], [9.352, 4.206, 15.578], [2.029, 9.991, 23.066], [2.041, 8.898, 19.168], [1.828, 3.802, 19.108], [10.464, 8.083, 16.045], [6.896, 6.369, 14.787], [3.681, 10.128, 18.82], [0.12, 5.093, 18.668], [3.787, 0.908, 22.583], [2.029, 8.546, 24.593], [3.85, 0.711, 20.474], [4.803, 8.349, 14.899], [7.277, 0.909, 22.584], [0.282, 3.629, 22.77], [5.526, 8.55, 24.6], [2.033, 4.743, 23.059], [9.03, 6.106, 24.539], [5.532, 3.303, 24.585], [4.841, 2.002, 14.114], [0.328, 7.253, 13.984], [2.062, 2.512, 9.828], [6.957, 7.065, 20.386], [0.596, 10.354, 18.666], [0.478, 7.676, 18.575], [2.191, 3.308, 17.084], [1.322, 3.076, 12.225], [7.072, 5.309, 19.023], [9.619, 2.844, 17.093], [0.805, 0.085, 14.143], [6.987, 3.172, 17.815], [9.094, 8.893, 17.784], [4.509, 9.681, 16.661], [2.825, 3.544, 14.55], [9.281, 0.283, 16.337], [0.855, 1.18, 16.065], [6.297, 5.76, 16.786], [7.049, 7.762, 17.658], [9.289, 3.387, 11.871], [10.468, 2.72, 19.585], [6.877, 5.732, 12.135], [2.408, 5.859, 18.673], [8.442, 5.288, 16.957]]}, "structure_after_r2SCAN": {"cell_angstrom": [10.5, 10.5, 30.0], "elements": "O O Si O O O O O O Si Si O Si Si Si O O O Si O O O Si O O O Si Si O O Si O O O Si O Si O O Si O O O O O Si O Si O Si Si O O Si Si Si O O O O O Si O O O O Si Si O O O O Hf O O Hf Hf O O Hf O O O Hf O O O O O O O O O Hf O O O Hf Hf O O Hf O Hf O O Hf O Hf O Hf O O O Hf O Hf Hf O O O O O Hf Hf O Hf Hf Hf Hf O O O O O O Hf O O O O Hf O O Th Th O Th O O O O O O O O Th Th O O Th Th O Th O O O O", "tags": "011110111000001011111011111000010110111000100010011000110110111011010101211221211111222112112222112221111222212121111222221121121111112211222222111111111111111111111111", "positions_angstrom": [[4.499, 5.243, 8.225], [10.077, 3.127, 9.905], [6.82, 0.994, 11.36], [5.084, 1.986, 18.927], [2.399, 7.732, 14.29], [5.368, 9.921, 8.055], [8.432, 7.944, 12.414], [10.294, 9.371, 11.797], [0.465, 7.124, 8.775], [0.792, 3.009, 8.876], [7.914, 2.068, 6.601], [8.447, 5.785, 8.734], [2.76, 0.124, 5.861], [0.438, 2.083, 6.091], [9.493, 6.787, 9.438], [2.792, 8.955, 5.447], [3.402, 5.907, 15.945], [8.764, 8.159, 9.861], [3.307, 4.289, 15.981], [9.061, 5.632, 13.384], [10.284, 6.105, 10.774], [0.823, 3.657, 5.706], [3.472, 8.37, 10.894], [5.884, 0.998, 10.04], [7.881, 10.28, 11.057], [1.566, 0.69, 11.31], [5.365, 5.254, 12.325], [3.788, 9.513, 8.248], [1.086, 4.467, 8.157], [6.609, 2.054, 5.596], [2.963, 7.455, 6.278], [4.398, 7.203, 10.213], [4.731, 3.863, 5.971], [7.476, 2.465, 11.387], [4.076, 5.665, 9.738], [4.02, 1.155, 5.442], [1.279, 6.564, 10.118], [9.756, 1.34, 12.492], [3.9, 8.788, 12.394], [8.201, 5.135, 7.277], [9.337, 1.757, 5.848], [6.716, 5.608, 6.708], [0.448, 3.321, 14.256], [8.079, 3.522, 7.305], [2.84, 0.066, 7.48], [6.01, 0.874, 8.47], [4.729, 4.756, 10.908], [5.057, 2.26, 6.128], [9.622, 5.495, 6.507], [2.384, 2.095, 11.183], [1.663, 4.07, 13.436], [3.342, 8.028, 7.755], [1.396, 0.926, 5.4], [5.08, 5.308, 6.696], [0.444, 0.295, 12.393], [7.771, 6.558, 12.98], [7.493, 1.018, 7.792], [3.772, 2.034, 11.947], [6.093, 0.667, 12.733], [1.676, 6.366, 6.295], [2.463, 5.532, 9.894], [3.914, 7.803, 13.718], [5.608, 4.115, 13.414], [4.261, 6.503, 5.898], [3.478, 9.583, 9.843], [4.46, 6.396, 13.083], [0.707, 5.04, 6.644], [8.792, 9.017, 11.237], [0.707, 1.94, 7.673], [1.92, 7.77, 11.018], [5.08, 1.998, 7.741], [7.547, 0.482, 17.96], [8.743, 5.091, 22.543], [5.352, 10.547, 20.486], [4.8, 3.806, 16.433], [3.491, 2.504, 23.649], [6.991, 2.505, 23.651], [3.526, 4.37, 18.91], [5.24, 6.453, 24.024], [1.658, 7.075, 16.439], [3.293, 0.946, 15.47], [5.28, 5.248, 20.416], [4.625, 7.61, 19.144], [5.483, 3.889, 18.627], [-0.013, 9.227, 22.267], [8.744, 3.648, 24.073], [3.491, 9.226, 22.264], [0.553, 5.803, 15.309], [8.796, 0.356, 20.384], [3.495, 6.505, 22.065], [8.23, 3.052, 14.489], [1.438, 5.534, 12.871], [6.985, 9.225, 22.266], [8.736, 10.339, 22.55], [6.989, 6.506, 22.065], [8.736, 1.205, 24.023], [1.513, 5.192, 20.441], [-0.052, 6.734, 19.751], [5.239, 10.343, 22.553], [6.995, 3.976, 22.257], [1.74, 3.646, 24.067], [0.106, 1.235, 19.925], [6.128, 0.956, 15.56], [7.879, 1.864, 16.113], [8.67, 5.543, 20.274], [-0.009, 6.507, 22.064], [5.244, 5.093, 22.542], [5.24, 1.208, 24.03], [-0.012, 7.75, 23.653], [2.714, 8.745, 16.899], [3.489, 7.751, 23.653], [1.768, 10.484, 20.444], [8.735, 8.894, 24.078], [1.957, 2.334, 19.571], [8.578, 4.195, 18.485], [1.794, 7.784, 20.136], [3.362, 6.268, 19.855], [-0.011, 2.503, 23.647], [1.739, 6.451, 24.02], [3.493, 3.975, 22.255], [1.739, 1.204, 24.02], [-0.013, 1.256, 22.064], [7.21, 3.156, 19.773], [6.965, 1.164, 19.81], [6.986, 7.75, 23.654], [8.809, 8.018, 19.352], [9.459, 4.527, 15.346], [1.739, 10.338, 22.548], [1.864, 9.211, 18.734], [1.454, 4.114, 18.673], [10.364, 8.289, 15.462], [6.974, 6.98, 14.271], [3.476, 10.455, 18.451], [-0.219, 5.344, 18.282], [3.497, 1.256, 22.066], [1.739, 8.894, 24.076], [3.576, 1.179, 19.971], [4.794, 8.325, 14.982], [6.986, 1.256, 22.067], [-0.009, 3.976, 22.253], [5.236, 8.897, 24.082], [1.743, 5.09, 22.542], [8.74, 6.453, 24.022], [5.242, 3.65, 24.068], [4.866, 2.055, 13.917], [0.35, 7.411, 13.503], [2.185, 2.609, 9.663], [6.783, 7.133, 19.846], [0.415, 10.64, 18.156], [0.39, 7.969, 17.97], [2.052, 3.526, 16.739], [1.511, 3.185, 12.071], [6.642, 5.57, 18.255], [9.656, 3.115, 16.767], [1.045, 0.038, 13.858], [7.155, 3.217, 17.33], [8.998, 9.133, 17.224], [4.78, 9.935, 16.649], [3.004, 3.788, 14.363], [9.403, 0.5, 15.872], [1.053, 1.326, 15.714], [6.05, 6.38, 16.106], [6.688, 8.295, 17.101], [9.299, 3.366, 11.994], [10.032, 3.005, 19.33], [6.858, 5.835, 11.863], [2.116, 6.14, 18.156], [8.219, 5.625, 16.363]]}, "run_times": ["melt and quench of 2 cells with the learned potential PET-MAD, 64 runs (168 atoms): 2,776 to 5,001 s each on 4 vCPUs (AMD EPYC, Intel Xeon).", "r²SCAN relaxation, 127 runs (168 atoms): 162 to 802 s each on 16 vCPUs (AMD EPYC, Intel Xeon).", "HSE06 single point, 4 runs (168 atoms): 509 to 933 s each on 16 vCPUs (AMD EPYC, Intel Xeon)."]}